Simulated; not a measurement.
{"formula": "SrCu3O4", "space_group": "Pm-3n", "property": "orbital make-up of the electronic states", "method": {"name": "r²SCAN+U (U = 3 eV on Cu), with Löwdin's projections of the states", "program": "our DFT code", "known_error": "In our tests on eleven compounds of Cr to Ni, VASP's U, which acts on other orbitals than our DFT code's, gave the d states 1 to 9 points more of the valence edge, in one made the lowest empty state another band's, and moved the d states' centre up by up to 0.4 eV and the anion's p down by up to 0.6 in the five where those were compared, while another choice of orbitals often changes a share by 10 to 60% of itself."}, "notes": ["Our DFT code projects the states on free atoms' orbitals, made orthogonal by Löwdin's method, and our own script averages over energy, so counts and shares are approximate.", "A shell's centre is the mean energy of the middle 80% of its filled states, over all its element's atoms, and its marks are the means around their 10% and 90% points. Its count includes its share of the bonds, so a formally empty shell has one too.", "What a shell has below the lowest energy that is counted, as in the 2s bands of N, O and F, is left out, so its count can be short.", "Energies are from the valence-band top, and states are counted down to −12 eV. A shell may have gaps between its marks, so its centre is a mean and needn't be a level. Weight in a distant band can pull a mark far out, and the centre too.", "The U lowers the filled states of the shell that it acts on and raises the empty ones, so these figures depend on its size.", "The shares of the highest filled and the lowest empty state are means over any states that are degenerate with them. Those within 0.3 eV can differ, since a flatter band nearby can outweigh that state.", "The rest of the states lies in shells that aren't named, such as most elements' outer s, or in no orbital, as between the atoms. Most metals' empty p shells aren't projected on, so their neighbours' counts and shares take in part of that weight.", "The empty d shell of Sr is projected on for the shares, and not for the counts.", "The d shell of Sr is wide enough to take in part of the neighbours' states, so its weight in the filled states can be too high.", "The remaining notes are on the crystal's structure and ground state.", "In our tests on ten oxides and oxychlorides of divalent Cu, the gap in r²SCAN with a U missed measured ones by 0.4 eV on average, and was from 1.0 too narrow to 0.4 too wide.", "r²SCAN+U can choose the wrong magnetic order, or give one to a crystal that really has none."], "caution": "The crystal's structure or ground state is in some doubt; see the notes after the results.", "structure": {"cell": {"a": 5.68}, "sites": [["Sr", "2a", 0, 0, 0], ["Cu", "6c", 0.25, 0, 0.5], ["O", "8e", 0.25, 0.25, 0.25]], "relaxed_in": "r²SCAN+U (U = 3 eV on Cu)", "starting_structure": "a calculated one from the Alexandria database"}, "values": {"filled_shells": {"Cu 3d": {"electrons_per_atom": 9.3, "centre_eV": -4.09, "lower_mark_eV": -5.6, "upper_mark_eV": -2.2}, "O 2p": {"electrons_per_atom": 5.1, "centre_eV": -2.81, "lower_mark_eV": -5.6, "upper_mark_eV": -0.9}}, "shares_within_0.3_eV_of_the_valence_band_top_percent": {"O 2p": 72, "Cu 3d": 24, "the rest": 4}, "shares_within_0.3_eV_of_the_conduction_band_bottom_percent": {"Cu 3d": 62, "O 2p": 29, "the rest": 9}, "shares_of_the_highest_filled_state_percent": {"O 2p": 74, "Cu 3d": 23, "Sr 4d": 1, "the rest": 2}, "shares_of_the_lowest_empty_state_percent": {"Cu 3d": 65, "O 2p": 22, "the rest": 13}}, "ground_state": {"method": "r²SCAN+U", "program": "our DFT code", "energy_above_hull_meV_per_atom": 68, "magnetic_order": "antiferromagnetic"}, "notes_on_the_results": {"notes": ["The remaining notes are on the crystal's structure and ground state.", "Another structure of this formula, one built by analogy in space group Cmmm, lies 44 meV per atom below the crystal.", "In its magnetic order, a distortion shifts atoms by up to 0.02 Å, which is averaged out in the structure that is given.", "The electrons with a U may settle in several states, and this is the lowest that a search found in this cell."]}, "run_times": {"this_property": ["Our DFT code, r²SCAN+U single point with density of states, 2 runs (32 atoms, 80 k-points, 490-point k-mesh for the density of states, spin-polarised): 75 to 86 s each on 16 vCPUs (AMD EPYC).", "Of these, the runs added for the analysis of the shells (methods run: r²SCAN+U) used 23 vCPU-minutes.", "Of these, the runs added for the analysis of the band edges (methods run: r²SCAN+U) used 20 vCPU-minutes.", "A calculation may also rest on runs that weren't added for it."]}}